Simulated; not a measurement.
{"formula": "Sr2ZnSnS5", "space_group": "Cmc2_1", "property": "effective masses", "method": {"name": "r²SCAN without spin–orbit coupling or phonons, as the bare bands' conductivity masses, averaged over each edge's carriers at 300 K", "program": "The DFT code and BoltzTraP2 26.3.1", "known_error": "In our tests against HSE06 with spin–orbit coupling, r²SCAN's mean masses were 8% off for the electrons of 12 semiconductors and 13% off for the holes of nine, which were mostly too light."}, "notes": ["A carrier's mass is the harmonic mean over directions.", "The distance to the next band is the least at one k-point, among the states within 0.1 eV of the edge."], "values": {"electron_mass_mₑ": 0.31, "electron_masses_by_direction_mₑ": {"along a": 0.23, "along b": 0.34, "along c": 0.39}, "electron_density_of_states_mass_mₑ": 0.3, "effective_density_of_conduction_states_at_300_K_per_cm3": 4.1e+18, "conduction_bottom_at": "Γ", "distance_to_the_next_conduction_band_eV": 0.51, "hole_mass_mₑ": 0.84, "hole_masses_by_direction_mₑ": {"along c": 0.43, "along a": 1.3, "along b": 2.1}, "hole_density_of_states_mass_mₑ": 0.94, "effective_density_of_valence_states_at_300_K_per_cm3": 2.3e+19, "valence_top_at": "Γ", "distance_to_the_next_valence_band_eV": 0.05}, "structure": {"cell": {"a": 3.918, "b": 17.262, "c": 12.41}, "sites": [["Sr", "4a", 0, 0.1022, 0], ["Sr", "4a", 0, 0.1266, 0.3679], ["Zn", "4a", 0, 0.4403, 0.2404], ["Sn", "4a", 0, 0.215, 0.6543], ["S", "4a", 0, 0.0655, 0.6369], ["S", "4a", 0, 0.278, 0.0125], ["S", "4a", 0, 0.3017, 0.2956], ["S", "4a", 0, 0.3582, 0.6772], ["S", "4a", 0, 0.4983, 0.9002]], "relaxed_in": "r²SCAN", "starting_structure": "a calculated one from the Alexandria database"}, "ground_state": {"method": "r²SCAN", "program": "dft", "energy_above_hull_meV_per_atom": 44, "magnetic_order": "none"}, "notes_on_the_results": {"notes": ["The remaining notes are on the crystal's structure and ground state.", "At its size, the gap in r²SCAN is typically 20 to 40% too narrow, by our tests, and can be under half the real one."]}, "run_times": {"this_property": ["r²SCAN single point with band energies, 6 runs (18 atoms, 81 k-points): from 13 s (bands at 34 k-points) to 45 s (bands at 320 k-points) on 16 vCPUs (AMD EPYC), summing to 3.1 min.", "BoltzTraP2, band interpolation and Boltzmann transport (18 atoms, 6 bands, 346 irreducible k-points): 9 s on 4 vCPUs (Intel Xeon).", "Together these used 50 vCPU-minutes."]}}